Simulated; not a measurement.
{"formula": "C14H10ClNO6", "space_group": "P-1", "property": "band gap", "method": {"name": "HSE06, without phonons or spin–orbit coupling, but for the values that name the coupling", "program": "dft", "known_error": "In our tests on crystals of molecules or rare-gas atoms, HSE06's gap was 2 to 4.6 eV narrower than our G₀W₀'s and 3.8 narrower than one measured band gap, though 0.3 above one edge of absorption."}, "notes": ["Coordinates of k are in the reciprocal axes of the conventional cell."], "structure": {"cell": {"a": 6.675, "b": 7.93, "c": 13.359, "alpha": 79.47, "beta": 88.56, "gamma": 66.54}, "sites": [["C", "2i", 0.0125, 0.0039, 0.1556], ["C", "2i", 0.0518, 0.7181, 0.6514], ["C", "2i", 0.0595, 0.5902, 0.7395], ["C", "2i", 0.0928, 0.874, 0.2456], ["C", "2i", 0.137, 0.0976, 0.1089], ["C", "2i", 0.214, 0.7854, 0.6285], ["C", "2i", 0.2461, 0.527, 0.8026], ["C", "2i", 0.3021, 0.8347, 0.2885], ["C", "2i", 0.3447, 0.0615, 0.1503], ["C", "2i", 0.3864, 0.6959, 0.3809], ["C", "2i", 0.3999, 0.7211, 0.6933], ["C", "2i", 0.4115, 0.5896, 0.7781], ["C", "2i", 0.4244, 0.9311, 0.2387], ["C", "2i", 0.4775, 0.6212, 0.0796], ["H", "2i", 0.0465, 0.7032, 0.3514], ["H", "2i", 0.0689, 0.4596, 0.244], ["H", "2i", 0.09, 0.7517, 0.9952], ["H", "2i", 0.1473, 0.9686, 0.8763], ["H", "2i", 0.1958, 0.8873, 0.5597], ["H", "2i", 0.2374, 0.3275, 0.9351], ["H", "2i", 0.3724, 0.4361, 0.5217], ["H", "2i", 0.4144, 0.1007, 0.7291], ["H", "2i", 0.4388, 0.1362, 0.1121], ["H", "2i", 0.4709, 0.2304, 0.3236], ["O", "2i", 0.0344, 0.211, 0.7113], ["O", "2i", 0.0622, 0.2277, 0.0225], ["O", "2i", 0.2803, 0.6064, 0.4243], ["O", "2i", 0.3577, 0.7215, 0.0059], ["O", "2i", 0.4196, 0.3317, 0.583], ["O", "2i", 0.4177, 0.5031, 0.1498], ["N", "2i", 0.3196, 0.3976, 0.8929], ["Cl", "2i", 0.1657, 0.2086, 0.4375]], "relaxed_in": "r²SCAN+rVV10", "starting_structure": "a measured one from the Crystallography Open Database"}, "values": {"band_gap_eV": 4.16, "gap_type": "direct", "valence_top_at": "zone-boundary point k = (0.5, 0, 0)", "conduction_bottom_at": "zone-boundary point k = (0.5, 0, 0)", "least_direct_gap_eV": 4.16, "band_gap_with_spin_orbit_eV": 4.16}, "ground_state": {"method": "r²SCAN+rVV10", "program": "dft", "energy_above_hull_meV_per_atom": 209, "band_gap_eV": 3.41, "magnetic_order": "none"}, "notes_on_the_results": {"notes": ["Spin–orbit coupling doesn't change the gap in r²SCAN on this structure, and so is taken not to change HSE06's."]}, "run_times": {"this_property": ["HSE06 single point with band energies (64 atoms, 12 k-points, bands at 6 k-points): 38 s on 32 vCPUs (Intel Xeon).", "r²SCAN single point, 2 runs (64 atoms): 8 s (18 k-points) and 22 s (80 k-points) on 16 vCPUs (AMD EPYC).", "r²SCAN single point with band energies, 3 runs (64 atoms, 18 k-points): from 12 s (bands at 30 k-points) to 40 s (bands at 38 k-points) on 16 vCPUs, summing to 76 s.", "r²SCAN+SOC single point with band energies (64 atoms, 18 k-points, with a search for the band edges over many further k-points): 55 s on 16 vCPUs (Intel Xeon).", "Together these used 63 vCPU-minutes.", "Of these, the runs added for a study of the band edges with spin–orbit coupling (methods run: r²SCAN, r²SCAN+SOC) used 43 vCPU-minutes.", "A calculation may also rest on runs that weren't added for it."]}}